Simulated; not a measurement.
{"title": "A matched pair for the selective deposition of HfO₂: HfCpCl₃, with no inhibitor, on Mo(110) and on SiO₂", "precursor": "HfCpCl₃ [trichloro(cyclopentadienyl)hafnium]", "series": ["Selective deposition: HfCpCl₃ [trichloro(cyclopentadienyl)hafnium], with no inhibitor, on two surfaces. The first is each member in turn, and the second is amorphous SiO₂ with 4.1 OH per nm²", "Selective deposition: each precursor, with no inhibitor, on two surfaces. The first is bare Mo(110), and the second is amorphous SiO₂ with 4.1 OH per nm²"], "method": "Plane-wave PAW DFT, on periodic slabs. Learned potentials quenched any glass and proposed the poses and paths, and r²SCAN+rVV10 refined the lowest, so it gives the structures, bond lengths and charges. The other functionals' energies are single points on those structures, with hybrids only where the slab has a gap. A lower pose or path may exist, and only a few sorts of first reaction were searched.", "known_errors": "Such calculations failed our test of whether they predict a measured selectivity. A kinetic rule, which we fixed beforehand, turned their energies into a call of growth on one surface, on the other, or with no selectivity. It was right for 22 of 50 published cases (44%), where always saying “no selectivity” is right for 25. Of the 25 selective cases it got 6 and had 3 backwards, and it called 9 of the other 25 selective. Where all the functionals agreed it was right for 19 of 38. On 24 further cases it got 11, as does that same guess. This tests the slabs, the energies and that rule together, and says nothing of any one energy's accuracy. The simpler comparisons of rates that are given here weren't tested themselves, and neither they nor the methods' agreement should be read as a forecast of whether or where a film grows. Each surface is one small, ideal patch, which is taken to stay as it is. A rate is that of the most reactive site that was found, however scarce, so a face with few such sites can seem as reactive as one with many. Steps, grain boundaries, dirt, later reactions, the precursor's decomposition in the gas and the growth of nuclei are left out, so a ratio of first steps' rates isn't a film's selectivity. This method's transition states missed our check against measurements: r²SCAN+rVV10 put 18 of 19, mostly of small molecules on silicon and metals, lower against the gas than experiments do, and was off by 0.38 eV on average (76% of their mean size, or 3.7 decades in a rate at 250 °C), and rev-vdW-DF2 by 0.30 eV (59%). A second check judged r²SCAN+rVV10's mean errors by pass marks that we fixed beforehand. Its measurements are mostly of small molecules, and its desorptions mostly of weakly bound ones, near 200 K. The 55 free-energy barriers to desorption from metals were 22% off, mostly too high, which passes, but is no better than guessing one value for all (rev-vdW-DF2 was 30% off, mostly too low, and misses). Without Au and Ag r²SCAN+rVV10's error is 32%, which would miss. The 31 on bare oxides and graphite were 18% off, which passes (rev-vdW-DF2 was 29% off, and misses). The 20 prefactors of desorption were 1.5 decades off, mostly too high, which only just passes, but is no better than guessing one value for all. The 16 free-energy barriers to a first reaction on metals were 26% off, mostly too low, which misses (rev-vdW-DF2 was 26% off, mostly too low, and misses). The 14 free-energy barriers to a layer's decomposition on metals were 51% off, mostly too high, which misses, and is no better than guessing one value for all (rev-vdW-DF2 was 50% off, and misses). The worst was four times too high, in a perfect layer that left its fragments no free site, and 3 more layers gave no value. The 10 chances that a precursor reacts at a collision were 4.2 decades off, too high in 8, which misses, and is no better than guessing one value for all (rev-vdW-DF2 was 4.0 decades off, too high in 8, and misses). About half of those references are our estimates from the dose that saturates a face, whereas the calculation is for its best site. The 12 chances that H₂ or CH₄ reacts at a collision with a metal were 1.6 decades off, too high in 12, which passes (rev-vdW-DF2 was 1.0 decades off, too high in 10, and passes). The 43 full layers' densities were 27% off, which misses. On metals the outcome was right for 42 of 43 molecules that react on heating, and 18 of 27 that leave whole, which misses. Another 5 of its slowest cases hadn't ended. No rate was checked for a precursor of Mo, Ru or Hf, on a native oxide, or for any precursor on a layer. The SiO₂ slab isn't in its lowest form. The values here count from the slab as it was prepared, unless they say otherwise.", "definitions": "Energies are electronic ones, in eV, with no zero-point term. A binding energy, a top and a reaction energy count from the surface and the molecule apart, and are negative where they lie lower. A reaction's top is its highest saddle, or what stands in for one, and its products may lie higher still. Its barrier is that top above the whole molecule's bound state, as it's given. No barrier was searched between that state and the gas or a path's start, so the desorption barrier is taken as the binding's size. A reaction's values are those of the site where its path was followed, and its product may lie lower at another. A table of the fastest reaction's rates takes each method's own fastest at each temperature. A star marks what is bound to the surface, and ·H a molecule or ligand that has taken up a hydrogen.", "rates": {"about": "Rates are by transition-state theory, from each named method's energies on r²SCAN+rVV10's structures, with a value for each temperature. The spread is the range of the methods' logarithms. rev-vdW-DF2 and optB88-vdW are close kin, so their agreement shows little. Gases are ideal, with their translation, rigid rotation, symmetry number and spin. Calculated vibrations are r²SCAN+rVV10's harmonic ones, of the whole molecule and of the surface's light atoms that it engages. A small imaginary one counts as real, and any under 50 cm⁻¹ is raised to that. Estimated vibrations come from a rule of ours, which turns a gas's rigid motions into soft vibrations and is fitted to calculated ones, so their prefactors are only typical ones. On 919 calculated states, most of them outside that fit, it misses the free energy's thermal part by 12% on average (about 13-fold in a rate at 280 °C), and by far more with bulky ligands, so it's shifted to match a like calculated state where there is one. Every site is taken to cover 0.2 nm², to match the calculated one, to ignore its neighbours and to trap each molecule that strikes it while it's empty. Desorption follows from that by detailed balance. “At once” marks a constant over kT/h, about 10¹³ s⁻¹, where this theory fails and no spread is given. A reaction's rate is how fast an unreacted site is converted for good, if that were its only reaction. A product can fall back until its by-product leaves, or until a further step uses it up, which is assumed to take a second. Only the time that a site spends unreacted is counted, so a rate can exceed that step's. A reaction with no barrier, whose product lies below the bound molecule, is taken straight from the gas, with no wait as that molecule, so its rate is an upper limit. An H atom that splits off an arriving molecule on a metal is assumed not to return. The rate includes the wait for a molecule, so it can't exceed the collisions, and methods that all reach that limit may still differ on the barrier. Tunnelling, other conformers and a weakly bound molecule's free gliding are left out, so the spread isn't the whole error. These are single steps on an ideal face, and not rates of growth.", "celsius": [150, 250, 350], "pressures_Pa": {"precursor": 10}}, "surfaces": {"Mo(110)": {"is": "bare Mo(110)", "work_function_eV": {"r²SCAN+rVV10": 4.74}}, "SiO₂": {"is": "amorphous SiO₂ with 4.1 OH per nm²", "note": "This is one patch of 1.5 nm² of one glass, whose sites differ from each other and from other patches'. It has strained small rings, and hollows about 5 Å deep.", "slab's_band_edges_from_the_vacuum_eV": {"r²SCAN+rVV10": {"highest_filled": -8.15, "lowest_empty": -1.93}, "HSE06-D3(BJ)": {"highest_filled": -9.09, "lowest_empty": -1.75}}}}, "precursor_on_the_clean_surfaces": {"Mo(110)": {"cell": "1.12 nm², 64 atoms before the gas, 3×3 k-points and 510 eV", "doubts": ["Some of these results are doubtful; see the notes after them."], "whole_molecule": {"held_by": "4 bonds between its Hf and the face's Mo and 7 bonds between its Cl and the face's Mo", "shortest_distances_Å": {"its Hf to the face's Mo": 2.79, "its Cl to the face's Mo": 2.49}, "its_most_stretched_bond": "Hf–Cl, by 27%", "bader_charge_of_the_bound_molecule_e": -0.81, "binding_energy_eV": {"r²SCAN+rVV10": -3.25, "rev-vdW-DF2": -2.9, "optB88-vdW": -2.82, "spread": "0.43 eV (13%)"}, "vibrations": "calculated", "desorption": {"log10_prefactor_per_second_at_250_C": 18.5, "log10_rate_constant_per_second": {"r²SCAN+rVV10": [-19.1, -11.9, -7.1], "rev-vdW-DF2": [-15.0, -8.6, -4.2], "optB88-vdW": [-14.1, -7.8, -3.6], "spread": [5.0, 4.1, 3.5]}}}, "fastest_reaction_by_r²SCAN+rVV10_at_250_C": {"equation": "HfCpCl₃ → Hf(C₅H₅)Cl₂* + Cl*", "doubts": ["Some of these results are doubtful; see the notes after them."], "sort": "scission of its Hf–Cl bond", "bader_charge_of_the_gas's_atoms_at_its_end_e": -0.8, "reaction_energy_eV": {"r²SCAN+rVV10": -3.5, "rev-vdW-DF2": -3.13, "optB88-vdW": -3.06, "spread": "0.44 eV (13%)"}, "vibrations": "calculated", "notes_on_the_results": {"doubts": ["No barrier was found on the path to its product, so its rate is an upper limit."]}}, "log10_rate_of_the_fastest_reaction_per_site_per_second": {"r²SCAN+rVV10": [4.1, 4.1, 4.1], "rev-vdW-DF2": [4.1, 4.1, 4.1], "optB88-vdW": [4.1, 4.1, 4.1], "spread": [0.0, 0.0, 0.0]}, "other_reactions": [{"equation": "HfCpCl₃ → C₅H₄Cl₃Hf* + H*, by C–H scission", "doubts": ["Some of these results are doubtful; see the notes after them."], "r²SCAN+rVV10": {"top_eV": -2.8, "reaction_energy_eV": -3.59}, "notes_on_the_results": {"doubts": ["Another proposed path, which might be lower, came to nothing in DFT.", "In its product's settled form a further bond (Hf–Cl) is 38% longer than in the gas, and so has all but parted.", "Its reaction energy is that of a lower form of the product, to which no way was calculated."]}}], "notes_on_the_results": {"doubts": ["The bound molecule has a bond far longer than in the gas (Hf–Cl, by 27%), so it's only loosely called whole."]}}, "SiO₂": {"cell": "1.45 nm², 101 atoms before the gas, 1×1 k-points and 540 eV", "whole_molecule": {"held_by": "2 bonds between its Hf and the face's O and 3 hydrogen bonds between its Cl and the face's H", "shortest_distances_Å": {"its Hf to the face's O": 2.35, "its Cl to the face's H": 2.23}, "its_most_stretched_bond": "Hf–Cl, by 6%", "bader_charge_of_the_bound_molecule_e": -0.01, "binding_energy_eV": {"r²SCAN+rVV10": -1.14, "rev-vdW-DF2": -0.85, "optB88-vdW": -1.12, "HSE06-D3(BJ)": -1.18, "ωB97M-V": -1.29, "spread": "0.44 eV (39%)"}, "vibrations": "calculated", "desorption": {"log10_prefactor_per_second_at_250_C": 19.0, "log10_rate_constant_per_second": {"r²SCAN+rVV10": [6.9, 9.2, 10.8], "rev-vdW-DF2": [10.3, 12.0, "at once"], "optB88-vdW": [7.1, 9.4, 10.9], "HSE06-D3(BJ)": [6.4, 8.8, 10.5], "ωB97M-V": [5.1, 7.8, 9.6], "spread": [5.2, 4.2, null]}}}, "fastest_reaction_by_r²SCAN+rVV10_at_250_C": {"equation": "O–H* + HfCpCl₃ → O–Hf(C₅H₅)Cl₂* + HCl", "doubts": ["Some of these results are doubtful; see the notes after them."], "sort": "exchange of its Cl with the face's O–H", "lengths_at_its_top_Å": {"O–H, parting": 1.41, "H–Cl, forming": 1.41, "Hf–O, forming": 2.04}, "barrier_eV": {"r²SCAN+rVV10": 0.72, "rev-vdW-DF2": 0.53, "optB88-vdW": 0.58, "HSE06-D3(BJ)": 0.67, "ωB97M-V": 0.94, "spread": "0.41 eV (57%)"}, "top_eV": {"r²SCAN+rVV10": -0.41, "rev-vdW-DF2": -0.32, "optB88-vdW": -0.54, "HSE06-D3(BJ)": -0.5, "ωB97M-V": -0.35, "spread": "0.22 eV (54%)"}, "reaction_energy_with_the_by_product_in_the_gas_eV": {"r²SCAN+rVV10": -0.43, "rev-vdW-DF2": -0.41, "optB88-vdW": -0.58, "HSE06-D3(BJ)": -0.58, "ωB97M-V": -0.48, "spread": "0.17 eV (40%)"}, "desorption_barrier_of_the_by_product_eV": {"r²SCAN+rVV10": 0.35, "rev-vdW-DF2": 0.31, "optB88-vdW": 0.39, "HSE06-D3(BJ)": 0.37, "ωB97M-V": 0.34, "spread": "0.08 eV (23%)"}, "vibrations": "calculated", "log10_prefactor_per_second_at_250_C": 12.6, "notes_on_the_results": {"doubts": ["Another proposed path, which might be lower, came to nothing in DFT.", "A path with a saddle 0.38 eV lower was passed over, for its poorer product or its other stages."]}}, "log10_rate_of_the_fastest_reaction_per_site_per_second": {"r²SCAN+rVV10": [2.9, 1.9, 1.2], "rev-vdW-DF2": [1.9, 1.0, 0.5], "optB88-vdW": [4.0, 3.1, 2.3], "HSE06-D3(BJ)": [3.8, 2.7, 1.9], "ωB97M-V": [2.1, 1.3, 0.7], "spread": [2.1, 2.1, 1.8]}, "other_reactions": [{"equation": "O–H* + HfCpCl₃ → O–HfCl₃* + CpH", "r²SCAN+rVV10": {"top_eV": -0.02, "reaction_energy_with_the_by_product_in_the_gas_eV": -0.46}, "notes_on_the_results": {"doubts": ["A neighbouring proton served, and at the path's end its group hasn't got the reacting group's own in return."]}}]}}, "comparison": {"about": "These are calculated steps on ideal slabs, and no forecast of whether or where a film grows, even where the methods agree. A rule that we built on such steps called 22 of 50 published cases of selective deposition rightly (44%), where always saying “no selectivity” gets 25. What follows comes from the same states as the rates above. The precursor's uptake is how often an empty site gains it for at least a second. Where the bound molecule stays that long, every collision is assumed to count, less any that a calculated saddle before that state turns back. Otherwise it's the collisions times the chance of its likeliest reaction that leaves its central atom there. It has a range where a product can fall back or carry that atom off, or where the whole molecule, if it ignored its neighbours, would fill most sites but leaves within a second, as the further step that uses that state up takes a second or no time. Where r²SCAN+rVV10 has a by-product leave within that second, its calculated exit is the further step, and gives no range.", "log10_of_the_precursor's_uptake_on_Mo(110)_over_that_on_SiO₂": {"r²SCAN+rVV10": [1.2, 2.2, 2.8], "rev-vdW-DF2": [2.3, 3.1, 3.6], "optB88-vdW": [0.2, 1.0, 1.8], "spread": [2.1, 2.1, 1.8]}, "at_250_C": "By r²SCAN+rVV10, on Mo(110) the precursor binds by 3.2 eV and stays, and is assumed to be taken up at every collision, which is an upper limit, as any barrier on its way in is left out. On Mo(110) its bound state already has a bond far longer than in the gas, and so is partly reacted. On SiO₂ the precursor is taken up by reacting (O–H* + HfCpCl₃ → O–Hf(C₅H₅)Cl₂* + HCl), at about 10^2 s⁻¹. On SiO₂ that reaction may have an easier way than the one that is given, so the rate may be too low. Its calculated uptake is at least tenfold faster on Mo(110) by all 3 methods. It's over 1 s⁻¹ on both by all 3 methods."}, "run_times": {"about": "Measured hours of all the calculations that this pair draws on, most of which other records share. A card is a GPU.", "programs": ["dft", "dft", "PET-MAD-S 1.6.0", "simple-dftd3 1.7"], "r²SCAN+rVV10": {"core_hours": 289.29, "card_hours": 0.05}, "rev-vdW-DF2": {"core_hours": 22.12}, "optB88-vdW": {"core_hours": 18.8}, "HSE06-D3(BJ)": {"core_hours": 12.48, "card_hours": 0.01}, "ωB97M-V": {"core_hours": 29.15, "card_hours": 0.02}, "searches, and other runs": {"core_hours": 158.04, "card_hours": 0.07}}}